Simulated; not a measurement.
{"series": "Loss of L from GaCl3L as a neutral molecule, in the gas", "what_changes": "the ligand L", "about": "These values are gathered from the members' own records, and the series may have further members that aren't given here. A pair of members is compared in the methods that have both. The methods disagree on it if two put it in opposite orders, each by more than any stated margin, and it's otherwise too close to tell if one is within that margin. Signs are counted likewise. A percentage is null where the mean size is within the margin. Agreement between methods doesn't show that they're right.", "quantities": [{"quantity": "the reaction's enthalpy at 298 K, in kJ/mol", "methods_and_checks": ["Single points, in Gaussian bases, on PBE0-D3(BJ) structures, with shared vibrational and spin–orbit terms. CCSD(T) is in a triple-zeta basis, with MP2's correction to quadruple zeta. A member may never have been made. The check that follows covers only the members that are marked as within it. On 25 measured binding enthalpies of neutral ligands (mostly CO on transition metals, and amines and ethers on group 13), ωB97M-V is off by a mean of 13 kJ/mol (12%), and misses the marks that were set beforehand."], "members": [{"member": "GaCl3(C2H4) (L = C2H4, ethylene)", "note": "It's within the check.", "ωB97M-V": 44.7, "PBE0-D3(BJ)": 46.4, "r²SCAN-D4": 46.1, "ωB97M(2)": 43.7, "CCSD(T)": 41.0}, {"member": "GaCl3(CO) (L = CO, carbonyl)", "note": "It's within the check.", "ωB97M-V": 27.4, "PBE0-D3(BJ)": 32.6, "r²SCAN-D4": 34.3, "ωB97M(2)": 30.4, "CCSD(T)": 27.9}, {"member": "GaCl3(PH3) (L = PH3, phosphine)", "note": "It's within the check.", "ωB97M-V": 62.4, "PBE0-D3(BJ)": 71.7, "r²SCAN-D4": 69.7, "ωB97M(2)": 65.5, "CCSD(T)": 64.1}, {"member": "GaCl3(PMe3) (L = PMe3, trimethylphosphine)", "note": "It's within the check.", "ωB97M-V": 144.4, "PBE0-D3(BJ)": 156.8, "r²SCAN-D4": 154.2, "ωB97M(2)": 147.0, "CCSD(T)": 144.4}, {"member": "GaCl3(AsH3) (L = AsH3, arsine)", "note": "It's within the check.", "ωB97M-V": 48.9, "PBE0-D3(BJ)": 56.3, "r²SCAN-D4": 52.4, "ωB97M(2)": 52.5, "CCSD(T)": 49.6}, {"member": "GaCl3(NH3) (L = NH3, ammine)", "note": "It's within the check.", "ωB97M-V": 126.5, "PBE0-D3(BJ)": 127.7, "r²SCAN-D4": 129.2, "ωB97M(2)": 128.2, "CCSD(T)": 127.3}, {"member": "GaCl3(NH2Me) (L = NH2Me, methylamine)", "note": "It's within the check.", "ωB97M-V": 146.0, "PBE0-D3(BJ)": 145.8, "r²SCAN-D4": 148.0, "ωB97M(2)": 149.0, "CCSD(T)": 149.2}, {"member": "GaCl3(NHMe2) (L = NHMe2, dimethylamine)", "note": "It's within the check.", "ωB97M-V": 156.6, "PBE0-D3(BJ)": 154.3, "r²SCAN-D4": 156.4, "ωB97M(2)": 160.6, "CCSD(T)": 161.7}, {"member": "GaCl3(NMe3) (L = NMe3, trimethylamine)", "note": "It's within the check.", "ωB97M-V": 161.5, "PBE0-D3(BJ)": 156.5, "r²SCAN-D4": 158.5, "ωB97M(2)": 166.1, "CCSD(T)": 167.6}, {"member": "GaCl3(py) (L = py, pyridine)", "note": "It's within the check.", "ωB97M-V": 143.2, "PBE0-D3(BJ)": 143.2, "r²SCAN-D4": 144.9, "ωB97M(2)": 147.5, "CCSD(T)": 147.1}, {"member": "GaCl3(NCMe) (L = NCMe, acetonitrile)", "note": "It's within the check. ", "ωB97M-V": 84.5, "PBE0-D3(BJ)": 85.4, "r²SCAN-D4": 87.9, "ωB97M(2)": 86.8, "CCSD(T)": 85.7}, {"member": "GaCl3(OH2) (L = OH2, aqua)", "note": "It's within the check.", "ωB97M-V": 79.0, "PBE0-D3(BJ)": 76.4, "r²SCAN-D4": 81.5, "ωB97M(2)": 78.6, "CCSD(T)": 77.1}, {"member": "GaCl3(OMe2) (L = OMe2, dimethyl ether)", "note": "It's within the check.", "ωB97M-V": 102.8, "PBE0-D3(BJ)": 95.7, "r²SCAN-D4": 100.6, "ωB97M(2)": 105.1, "CCSD(T)": 105.9}, {"member": "GaCl3(thf) (L = thf, tetrahydrofuran)", "note": "It's within the check.", "ωB97M-V": 117.7, "PBE0-D3(BJ)": 110.4, "r²SCAN-D4": 116.0, "ωB97M(2)": 120.0, "CCSD(T)": 120.2}, {"member": "GaCl3(SMe2) (L = SMe2, dimethyl sulfide)", "note": "It's within the check.", "ωB97M-V": 110.0, "PBE0-D3(BJ)": 115.4, "r²SCAN-D4": 115.6, "ωB97M(2)": 111.7, "CCSD(T)": 110.0}], "agreement": {"margin": 4.0, "all methods": {"on_each_member's_sign": {"agree": 15, "disagree": 0}, "on_each_pair's_order": {"agree": 98, "disagree": 2, "too_close_to_tell": 5}}, "PBE0-D3(BJ) against ωB97M-V": {"on_each_member's_sign": {"agree": 15, "disagree": 0}, "on_each_pair's_order": {"agree": 98, "disagree": 1, "too_close_to_tell": 6}, "mean_difference": 1.27, "mean_absolute_difference_as_percent_of_the_mean_size": 4.4, "mean_absolute_difference_in_changes_between_members_as_percent_of_their_mean_size": 13.2}, "r²SCAN-D4 against ωB97M-V": {"on_each_member's_sign": {"agree": 15, "disagree": 0}, "on_each_pair's_order": {"agree": 99, "disagree": 0, "too_close_to_tell": 6}, "mean_difference": 2.65, "mean_absolute_difference_as_percent_of_the_mean_size": 3.5, "mean_absolute_difference_in_changes_between_members_as_percent_of_their_mean_size": 8.2}, "ωB97M(2) against ωB97M-V": {"on_each_member's_sign": {"agree": 15, "disagree": 0}, "on_each_pair's_order": {"agree": 102, "disagree": 0, "too_close_to_tell": 3}, "mean_difference": 2.47, "mean_absolute_difference_as_percent_of_the_mean_size": 2.6, "mean_absolute_difference_in_changes_between_members_as_percent_of_their_mean_size": 3.4}, "CCSD(T) against ωB97M-V": {"on_each_member's_sign": {"agree": 15, "disagree": 0}, "on_each_pair's_order": {"agree": 102, "disagree": 0, "too_close_to_tell": 3}, "mean_difference": 1.55, "mean_absolute_difference_as_percent_of_the_mean_size": 2.2, "mean_absolute_difference_in_changes_between_members_as_percent_of_their_mean_size": 5.7}}}, {"quantity": "the length of the bond that breaks, in Å", "methods_and_checks": ["Relaxed in PBE0-D3(BJ), in the DFT code. On 33 measured gas-phase bond lengths, PBE0-D3(BJ) is off by a mean of 0.009 Å (0.5%), and passes the marks that were set beforehand."], "members": [{"member": "GaCl3(CO) (L = CO, carbonyl)", "PBE0-D3(BJ)": 2.312}, {"member": "GaCl3(PH3) (L = PH3, phosphine)", "PBE0-D3(BJ)": 2.48}, {"member": "GaCl3(PMe3) (L = PMe3, trimethylphosphine)", "PBE0-D3(BJ)": 2.375}, {"member": "GaCl3(AsH3) (L = AsH3, arsine)", "PBE0-D3(BJ)": 2.589}, {"member": "GaCl3(NH3) (L = NH3, ammine)", "PBE0-D3(BJ)": 2.061}, {"member": "GaCl3(NH2Me) (L = NH2Me, methylamine)", "PBE0-D3(BJ)": 2.046}, {"member": "GaCl3(NHMe2) (L = NHMe2, dimethylamine)", "PBE0-D3(BJ)": 2.049}, {"member": "GaCl3(NMe3) (L = NMe3, trimethylamine)", "PBE0-D3(BJ)": 2.059}, {"member": "GaCl3(py) (L = py, pyridine)", "PBE0-D3(BJ)": 2.035}, {"member": "GaCl3(NCMe) (L = NCMe, acetonitrile)", "PBE0-D3(BJ)": 2.064}, {"member": "GaCl3(OH2) (L = OH2, aqua)", "PBE0-D3(BJ)": 2.079}, {"member": "GaCl3(OMe2) (L = OMe2, dimethyl ether)", "PBE0-D3(BJ)": 2.038}, {"member": "GaCl3(thf) (L = thf, tetrahydrofuran)", "PBE0-D3(BJ)": 2.003}, {"member": "GaCl3(SMe2) (L = SMe2, dimethyl sulfide)", "PBE0-D3(BJ)": 2.408}]}]}